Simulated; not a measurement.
{"formula": "Rb3Np3ZrSe8", "space_group": "R-3m", "property": "band gap", "method": {"name": "HSE06, without phonons or spin–orbit coupling", "program": "dft", "known_error": "We have no test on such magnets, and in our tests on four magnetic dioxides of actinides HSE06 missed the measured gap by 0.3 eV on average."}, "notes": ["HSE06 with spin–orbit coupling isn't set up here for magnets.", "Spin–orbit coupling, which is left out, splits a partly filled f shell, and may change this gap markedly.", "The remaining notes are on the crystal's structure and ground state.", "A partly filled 5f shell has several states in r²SCAN, and a calculation can end in one that is up to 0.1 eV per atom above the lowest, with another gap and another ranking of the magnetic orders.", "The ground state's moments on neptunium are the spins alone, without the orbital moments that spin–orbit coupling brings. The real moments on neptunium, and their order, may be quite different, or they may vanish.", "r²SCAN puts the filled 5f levels of neptunium too high and the empty ones too low, so the real gap may be much wider than r²SCAN's.", "The ground state's two gaps alone don't show whether spin–orbit coupling has inverted the bands.", "r²SCAN+rVV10 can choose the wrong magnetic order, or give one to a crystal that really has none."], "caution": "The crystal's structure or ground state is in some doubt; see the notes after the results.", "structure": {"cell": {"a": 8.415, "c": 24.062}, "sites": [["Rb", "9d", 0.5, 0, 0.5], ["Np", "9e", 0.5, 0, 0], ["Zr", "3a", 0, 0, 0], ["Se", "6c", 0, 0, 0.2659], ["Se", "18h", 0.1559, 0.8441, 0.0636]], "relaxed_in": "r²SCAN+rVV10", "starting_structure": "a calculated one from the Alexandria database"}, "values": {"band_gap_eV": 1.32, "gap_type": "direct", "valence_top_at": "Γ", "conduction_bottom_at": "Γ", "least_direct_gap_eV": 1.32, "band_gap_with_spin_orbit_eV": null}, "ground_state": {"method": "r²SCAN+rVV10", "program": "dft", "energy_above_hull_meV_per_atom": 4, "band_gap_eV": 0.46, "band_gap_with_spin_orbit_eV": 0.15, "magnetic_order": "ferromagnetic", "kind_of_order_is_decided_in_this_method": false}, "notes_on_the_results": {"notes": ["Both edges belong to the majority spin.", "The remaining notes are on the crystal's structure and ground state.", "The magnetic order is undecided, since the lowest states are too close to rank with confidence.", "The gap depends on the order: in r²SCAN+rVV10 and on the same k-points, another state, with opposed spins and no net moment, has a gap that is 0.08 eV wider.", "A run with spin–orbit coupling can settle in several states, so it was started both afresh and from the saved density of a run without the coupling. The start from the density gives the values with the coupling, since it ended 152 meV per Np atom below the fresh start, which had no gap, or one under 0.05 eV. These starts can't rule out a still lower state. Each run that read the density was on the DFT code, and its time includes a repeat of the run that saved it."]}, "run_times": {"this_property": ["HSE06 single point with band energies, 2 runs (15 atoms, 16 k-points, bands at 2 k-points, spin-polarised): 9.1 to 11 min each on 16 vCPUs.", "PBEsol+U single point, 2 runs (15 atoms, 9 k-points, spin-polarised): 24 s to 4.7 min each on 4 vCPUs (Intel Xeon).", "PBEsol+U search for the lowest filling of the orbitals (15 atoms, 9 k-points, spin-polarised, light settings): 2.9 min on 4 vCPUs (Intel Xeon).", "Together these used 5.9 vCPU-hours."]}}